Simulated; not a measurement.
{"formula": "BeTe", "space_group": "P4_2/mnm", "property": "effective masses", "method": {"name": "r²SCAN without spin–orbit coupling or phonons, as the bare bands' conductivity masses, averaged over each edge's carriers at 300 K", "program": "The DFT code and BoltzTraP2 26.3.1", "known_error": "In our tests against HSE06 with spin–orbit coupling, r²SCAN's mean masses were 8% off for the electrons of 12 semiconductors and 13% off for the holes of nine, which were mostly too light."}, "notes": ["A carrier's mass is the harmonic mean over directions.", "The distance to the next band is the least at one k-point, among the states within 0.1 eV of the edge.", "Spin–orbit coupling on its heavy atoms can change the masses markedly.", "Coordinates of k are in the reciprocal axes of the conventional cell.", "The remaining notes are on the crystal's structure and ground state.", "The gap in r²SCAN is typically 20 to 30% too narrow, by our tests.", "With spin–orbit coupling a gap in r²SCAN is usually too narrow, so it needn't be nearer the real one than the gap without."], "values": {"electron_mass_mₑ": 0.44, "electron_masses_by_direction_mₑ": {"in the ab plane": 0.41, "along c": 0.49}, "electron_density_of_states_mass_mₑ": 0.69, "effective_density_of_conduction_states_at_300_K_per_cm3": 1.4e+19, "conduction_bottom_at": "near k = (0, 0, 0.3)", "distance_to_the_next_conduction_band_eV": 1.62, "hole_mass_mₑ": 0.58, "hole_masses_by_direction_mₑ": {"in the ab plane": 0.48, "along c": 0.97}, "hole_density_of_states_mass_mₑ": 1.3, "effective_density_of_valence_states_at_300_K_per_cm3": 3.9e+19, "valence_top_at": "near k = (0.06, 0.06, 0)", "distance_to_the_next_valence_band_eV": 0.0}, "structure": {"cell": {"a": 6.883, "c": 4.013}, "sites": [["Be", "4f", 0.1694, 0.1694, 0], ["Te", "4g", 0.1902, 0.8098, 0]], "relaxed_in": "r²SCAN", "starting_structure": "a calculated one from the Alexandria database"}, "ground_state": {"method": "r²SCAN", "program": "dft", "energy_above_hull_meV_per_atom": 70, "magnetic_order": "none"}, "notes_on_the_results": {"notes": ["The remaining notes are on the crystal's structure and ground state.", "The crystal lies 70 meV per atom above another structure of this formula, one from the Materials Project in space group F-43m."]}, "run_times": {"this_property": ["r²SCAN single point with band energies (8 atoms, 48 k-points, bands at 40 k-points): 9 s on 4 vCPUs (AMD EPYC).", "r²SCAN single point with band energies, 5 runs (8 atoms, 48 k-points): from 7 s (bands at 241 k-points) to 10 s (bands at 320 k-points) on 16 vCPUs (AMD EPYC), summing to 42 s.", "BoltzTraP2, band interpolation and Boltzmann transport (8 atoms, 6 bands, 643 irreducible k-points): 21 s on 4 vCPUs (AMD EPYC).", "Together these used 13 vCPU-minutes."]}}